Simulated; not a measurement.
{"formula": "Sn4OF6", "space_group": "P2_12_12_1", "property": "spin–orbit splittings at the band edges", "method": {"name": "r²SCAN with spin–orbit coupling", "program": "dft", "known_error": "In our tests on 11 semiconductors with no atom heavier than tellurium, r²SCAN's split-off energies were typically 5% under the measured ones (in Carrier and Wei, arXiv:cond-mat/0403409), while its gaps are usually too narrow, and its spin splittings have had only one test against measurement (Sakano et al., arXiv:1205.3005)."}, "notes": ["The bands, and so the gap, were made self-consistent with spin–orbit coupling, with no atom moved.", "Coordinates of k are in the reciprocal axes of the conventional cell.", "The remaining notes are on the crystal's structure and ground state.", "The gap of a halide in r²SCAN is typically 25 to 35% too narrow, by our tests."], "values": {"r²SCAN_gap_without_the_coupling_eV": 3.4, "r²SCAN_gap_with_the_coupling_eV": 3.38, "valence_top_at": "near k = (0, 0, 0.33)", "conduction_bottom_at": "zone-boundary point k = (0.5, 0, 0.5)", "valence_spin_splitting_meV": 8, "conduction_spin_splitting_meV": 0}, "structure": {"cell": {"a": 4.944, "b": 10.813, "c": 16.081}, "sites": [["Sn", "4a", 0.0374, 0.0288, 0.1911], ["Sn", "4a", 0.0357, 0.7004, 0.681], ["Sn", "4a", 0.0367, 0.9118, 0.5138], ["Sn", "4a", 0.1404, 0.3064, 0.5912], ["O", "4a", 0.1652, 0.8685, 0.6332], ["F", "4a", 0.1326, 0.7879, 0.7954], ["F", "4a", 0.1481, 0.2373, 0.9662], ["F", "4a", 0.1507, 0.5261, 0.4255], ["F", "4a", 0.153, 0.7205, 0.2978], ["F", "4a", 0.1988, 0.1209, 0.6194], ["F", "4a", 0.2284, 0.7641, 0.9644]], "relaxed_in": "r²SCAN", "starting_structure": "a calculated one from the Materials Project"}, "ground_state": {"method": "r²SCAN", "program": "dft", "energy_above_hull_meV_per_atom": 0, "magnetic_order": "none"}, "notes_on_the_results": {"notes": ["Without the coupling, neither edge is a threefold level that lies clear of the other bands, so no split-off energy is given.", "Spins at the valence edge: the band's two branches lie 7.8 meV apart. The edge lies 0.065 Å⁻¹ from the zone-boundary point k = (0, 0, 0.5), where time reversal makes them meet, and 8.2 meV higher than the band there. That is more than the splitting, so the edge has been moved by something else, and no linear coefficient describes it. Close to that point the band's branches part by 2αk, with α of 0.20 eV Å along [0 0 1] and next to nothing across it, which doesn't count as the edge's.", "Spins at the conduction edge: the band's two branches lie within 1 meV of each other. At the zone-boundary point k = (0.5, 0, 0.5) the level is fourfold, or nearly, so no one linear coefficient describes it."]}, "run_times": {"this_property": ["r²SCAN+SOC single point with band energies (44 atoms, 16 k-points, with a search for the band edges over many further k-points): 7.6 min on 16 vCPUs (AMD EPYC)."]}}